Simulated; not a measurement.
{"formula": "Sr2ScGaO5", "space_group": "Cmc2_1", "property": "refractive index and optical absorption", "method": {"name": "r²SCAN by independent particles, moved to HSE06's gap, without excitons, local fields, phonons or spin–orbit coupling", "program": "dft", "known_error": "In our tests on 54 crystals with direct gaps over 1.2 eV, it missed the refractive index measured below the gap by 3% on average, while Abbe numbers were about a quarter too high, and absorption near the edge was often only half the measured."}, "notes": ["The remaining notes are on the crystal's structure and ground state.", "The gap in r²SCAN is typically 20 to 30% too narrow, by our tests."], "caution": "The crystal's structure or ground state is in some doubt; see the notes after the results.", "structure": {"cell": {"a": 3.283, "b": 14.19, "c": 10.525}, "sites": [["Sr", "4a", 0, 0.1068, 0], ["Sr", "4a", 0, 0.1369, 0.364], ["Sc", "4a", 0, 0.2146, 0.6515], ["Ga", "4a", 0, 0.4498, 0.2341], ["O", "4a", 0, 0.0479, 0.6465], ["O", "4a", 0, 0.2863, 0.0243], ["O", "4a", 0, 0.3194, 0.2836], ["O", "4a", 0, 0.3522, 0.6749], ["O", "4a", 0, 0.496, 0.8897]], "relaxed_in": "r²SCAN", "starting_structure": "a calculated one from the Alexandria database"}, "values": {"refractive_index_at_long_wavelengths": 1.88, "electronic_permittivity": 3.52, "refractive_index_at_589_nm": 1.91, "refractive_index_at_589_nm_by_polarisation": {"along a": 1.93, "along b": 1.91, "along c": 1.88}, "birefringence_at_long_wavelengths": 0.045, "birefringence_at_589_nm": 0.048, "abbe_number": 41, "onset_of_direct_absorption_at_1_per_μm_eV": 5.11, "onset_above_band_gap_eV": 0.18, "onset_of_direct_absorption_at_10_per_μm_eV": 6.02, "direct_absorption_at_589_nm_per_μm": 0, "efficiency_of_an_ideal_solar_cell_0.5_μm_thick_by_direct_absorption_percent": 0.0}, "ground_state": {"method": "r²SCAN", "program": "dft", "energy_above_hull_meV_per_atom": 64, "magnetic_order": "none"}, "notes_on_the_results": {"notes": ["Every transition is moved up by 1.05 eV, which makes the least direct gap 4.93 eV, as in HSE06. That is also its band gap.", "The transition across r²SCAN's least direct gap, at Γ, is weak: its Kane energy 2|p|²/m is 0.54 eV, as a mean over polarisations (0.00 along a, 0.00 along b and 1.6 along c). The first transition at that point whose mean Kane energy is 1 eV or more lies 0.18 eV higher.", "Some polarisation reaches 1 per μm at 5.01 eV, and at 5.17 eV all of them do, a spread of 0.16 eV. By axis, it is first reached at 5.17 eV along a, 5.09 eV along b and 5.01 eV along c.", "Up to 12 eV, the mean ε₂, smoothed by 0.1 eV, has peaks of 3.5 at 7.4 eV, 4.0 at 9.1 eV and 4.9 at 9.8 eV.", "The onsets share the error of HSE06's gap. In our tests on crystals other than halides to which it gave 4 to 6 eV, HSE06 missed 14 measured band gaps by 0.4 eV on average, nearly always too narrow, and 28 edges of absorption by as much, either way.", "The remaining notes are on the crystal's structure and ground state.", "The crystal lies 64 meV per atom above another structure of this formula, one from the Materials Project in space group Ima2."]}, "run_times": {"this_property": ["HSE06 single point with band energies (18 atoms, 24 k-points, bands at 3 k-points): 25 s on 16 vCPUs (AMD EPYC).", "r²SCAN single point with independent-particle optics (18 atoms, 80 k-points, 158 bands, k·p interpolation between the k-points): 3.0 min on 4 vCPUs (Intel Xeon).", "r²SCAN single point with independent-particle optics (18 atoms, 80 k-points, 1 k-point for the optics, 62 empty bands): 63 s on 4 vCPUs (Intel Xeon).", "Together these used 23 vCPU-minutes."]}}